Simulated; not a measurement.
{"formula": "Sn7GeO16", "space_group": "Immm", "property": "doping limits", "method": {"name": "r²SCAN supercells of the charged native defects, at one k-point, corrected for their size, and set against HSE06's band edges", "program": "VASP 6.6.1, with our DFT code for the band edges and the permittivity, and pydefect 0.10.1 for the correction", "known_error": "Where two crystals' limits differed by 0.75 eV or more, the one with the lower value had reached the higher measured carrier density in 26 of 26 p-type pairs, mostly against three oxides, and 36 of 47 n-type ones, and in wide gaps the limits can be too hopeful by 0.7 eV or more."}, "notes": ["The limits are from vacancies of Sn, Ge and O; interstitial Sn, Ge and O; the antisites O on Ge, O on Sn, Ge on O, Sn on O, Ge on Sn and Sn on Ge. Of the sites of Sn and O, only three each were calculated. Net charges are in brackets, with any spin. With its electrons paired, each is taken at its usual charges, or, if it has none, at growing charges of both signs, up to one that is too great for it, and beyond 4 only as far as its ions' full charges lead. Unpaired electrons are tried where one of those states has a level for them. A listed state needn't be the defect's stable one anywhere in the gap, and at a high charge may include carriers that the host traps beside it. The supercell has 120 atoms, and its images lie 12.3 Å apart. There, at one mean-value k-point, away from Γ, VASP relaxed 123 defect structures with PBEsol, and then, with r²SCAN, each defect's best at each charge that it held. A relaxation stops, often at its first step in the second functional, once it is predicted to gain under 4 meV more in the first or 8 meV in the second, and that gain is counted. One that runs out of steps may have up to 50 meV left. The size correction (after Kumagai and Oba) uses a static permittivity of 9.9 to 13.1 by axis.", "A limit is the Fermi level at which the first of these native defects costs nothing, and says nothing of whether a dopant dissolves or is shallow.", "The remaining notes are on the crystal's structure and ground state.", "The gap of an oxide of Zn, Cd, In or tetravalent Sn in r²SCAN is often half the real one."], "caution": "Some of these results are doubtful; see the notes after them.", "structure": {"cell": {"a": 6.671, "b": 6.682, "c": 12.634}, "sites": [["Sn", "2a", 0, 0, 0], ["Sn", "4i", 0, 0, 0.2544], ["Sn", "4j", 0.5, 0, 0.1233], ["Sn", "4j", 0.5, 0, 0.3765], ["Ge", "2c", 0.5, 0.5, 0], ["O", "4e", 0.3035, 0, 0], ["O", "4f", 0.2051, 0.5, 0], ["O", "8l", 0, 0.1872, 0.3849], ["O", "8l", 0, 0.1944, 0.1268], ["O", "8m", 0.3064, 0, 0.2491]], "relaxed_in": "r²SCAN", "starting_structure": "an ordered model of a disordered alloy, made by putting other elements into a structure from the Materials Project or the Crystallography Open Database and relaxing it with the learned potential PET-OMat"}, "values": {"host_band_gap_eV": 2.84, "p_type_limit_above_valence_band_eV": 0.87, "n_type_limit_below_conduction_band_eV": -2.27, "growth_for_these_limits": "the best for each doping"}, "ground_state": {"method": "r²SCAN", "program": "our DFT code", "energy_above_hull_meV_per_atom": 20, "magnetic_order": "none"}, "notes_on_the_results": {"notes": ["Aligned by the mean electrostatic potential, HSE06's valence-band top lies 0.90 eV below r²SCAN's, and its conduction-band bottom 0.17 eV above r²SCAN's, whose gap is 1.76 eV with the supercell's settings. These values leave out spin–orbit coupling, which hardly changes the ground state's gap. The chemical potentials are bounded by the crystal's competing phases, calculated in our DFT code with r²SCAN at 0 K, and by O₂ at 1000 K and 1 bar, with free energies from CODATA and the NIST-JANAF tables. Any lower form of its own formula is ignored. These energies put the crystal 20 meV per atom above its competing phases of other formulas, which is within the functional's error, so it is taken as level with them, which narrows the chemical potentials' range or fixes them.", "p-type limit: 0.87 eV, counted from the valence-band top into the gap. With the Fermi level there, interstitial Ge (4+) costs nothing. This is with chemical potentials, counted from the elements at 0 K, of −3.41 eV for Sn, −3.25 eV for Ge and −1.10 eV for O, in equilibrium with O₂ gas at 1000 K and 1 bar, solid GeO₂ from the Materials Project and solid SnO₂ from the Materials Project.", "In that growth, with the Fermi level at the valence-band top, the formation energies, in the order in which the donors would pin it, are −3.49 eV for interstitial Ge (4+), −1.47 eV for the O vacancy (2+), −2.14 eV for interstitial Sn (4+), −1.79 eV for Ge on O (4+), −1.69 eV for Sn on O (6+), −0.42 eV for Ge on O (5+, spin 1/2), −0.45 eV for Ge on O (6+), −0.36 eV for Sn on O (5+, spin 1/2), −0.18 eV for Sn on O (4+), 2.98 eV for Ge on O (2+), 3.70 eV for Sn on O (2+), 8.93 eV for O on Ge (+, spin 1/2) and 9.04 eV for O on Sn (+, spin 1/2). Where a defect costs more at a greater charge, by these energies it never takes that charge with the Fermi level in the gap. Interstitial Ge (4+) has 6 O at 1.80 to 1.99 Å.", "n-type limit: −2.27 eV, counted from the conduction-band bottom into the gap, and so inside the band. Only with the Fermi level there would the Ge vacancy (4−) cost nothing. This is with chemical potentials, counted from the elements at 0 K, of −0.15 eV for Sn, 0.00 eV for Ge and −2.73 eV for O, in equilibrium with elemental Ge, solid GeO₂ from the Materials Project and solid SnO₂ from the Materials Project.", "In that growth, with the Fermi level at the conduction-band bottom, the formation energies, in the order in which the acceptors would pin it, are 9.07 eV for the Ge vacancy (4−), 9.28 eV for the Sn vacancy (4−), 5.61 eV for interstitial O (2−), 9.40 eV for the Ge vacancy (3−, spin 1/2), 9.56 eV for the Sn vacancy (3−, spin 1/2), 13.96 eV for O on Ge (4−), 15.19 eV for O on Sn (4−), 13.14 eV for O on Sn (3−, spin 1/2), 13.19 eV for O on Ge (3−, spin 1/2), 5.58 eV for interstitial O (−, spin 1/2), 12.96 eV for O on Ge (2−), 12.99 eV for O on Sn (2−), 13.50 eV for O on Ge (−, spin 1/2) and 13.58 eV for O on Sn (−, spin 1/2). Where a defect costs more at a greater charge, by these energies it never takes that charge with the Fermi level in the gap. For a lower form of O on Sn (4−) there is only a rough estimate from PBEsol, by which it would pin the Fermi level later. Around the Ge vacancy (4−), its 6 nearest O (at first 1.92 to 1.97 Å away) move about 0.25 Å outwards.", "HSE06 often falls short in a gap this wide. DD-RSH-CAM, a hybrid whose exact exchange follows the crystal's screening in r²SCAN, puts the band edges 4.1 eV apart, by our DFT code and without spin–orbit coupling. In oxides that is often 0.5 eV or more too wide. With its edges in place of HSE06's, the same defects would give a p-type limit of 1.95 eV and an n-type limit of −2.03 eV. In our tests on four oxides and nitrides, published n-type limits lay within about 0.2 eV of DD-RSH-CAM's, and three p-type ones between the two hybrids'.", "O on Ge (2+) and O on Sn (2+) are left out, since each doesn't hold that charge here, and takes electrons from the valence band or from distant atoms. Interstitial Ge (2+), interstitial Sn (2+), Ge on O (3+), Sn on O (3+), O on Ge (6−), O on Ge (5−), O on Sn (6−), O on Sn (5−), Ge on O (2−), Ge on O (−), Ge on Sn (2−), Ge on Sn (−), Sn on O (2−), Sn on O (−), Sn on Ge (2−) and Sn on Ge (−) are left out, since each doesn't hold that charge here, and gives electrons to the conduction band or to distant atoms. Whether a defect holds a charge was tested only in PBEsol or r²SCAN, so a state that is left out might be held with the Fermi level between r²SCAN's band edge and HSE06's. Both limits lie beyond r²SCAN's own band edges, so such a state could pin the Fermi level sooner. Far inside a band, a charge state that wasn't calculated can form first. So may one that the defect doesn't hold at the band's edge. Such a limit can therefore be too hopeful, by up to about 1 eV."]}, "run_times": {"this_property": ["Our DFT code, r²SCAN single point (24 atoms, 32 k-points): 11 s on 4 vCPUs (AMD EPYC).", "Our DFT code, HSE06 single point (24 atoms, 32 k-points): 51 s on 16 vCPUs (AMD EPYC).", "Our DFT code, r²SCAN single point with band energies (24 atoms, 75 k-points, bands at 4 k-points): 14 s on 4 vCPUs (AMD EPYC).", "Our DFT code, r²SCAN DFPT Γ-point phonons, permittivity and Born charges with their ground state (24 atoms, 72 k-points, further k-points of its own for the field's response): 2.2 min on 16 vCPUs (AMD EPYC).", "pydefect, finite-size charge corrections, 151 runs: 1 to 4 s each on 4 vCPUs (AMD EPYC), summing to 6.5 min.", "Our DFT code, r²SCAN DFPT permittivity and Born charges with their ground state (24 atoms, 72 k-points, further k-points of its own for the field's response): 55 s on 16 vCPUs (AMD EPYC).", "Our DFT code, RPA@r²SCAN dielectric matrix at one q-point with its ground state (24 atoms, 4 k-points, 1,175 empty bands, 150 eV screening cutoff): 49 s on 16 vCPUs (AMD EPYC).", "Our DFT code, DD-RSH-CAM single point (24 atoms, 32 k-points): 72 s on 16 vCPUs (AMD EPYC).", "Its runs, timed or not, include those on the perfect crystal, and any on an element, but not those behind its hull of competing phases."]}}